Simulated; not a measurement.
{"formula": "RbNaHfS3", "space_group": "C2/c", "property": "band gap", "method": {"name": "HSE06, without phonons or spin–orbit coupling, but for the values that name the coupling", "program": "dft", "known_error": "In our tests on 150 semiconductors to which it gave 1 to 4 eV, HSE06 missed the measured gap by 0.3 eV on average, and was up to about 1 eV too narrow in ionic ones."}, "notes": ["HSE06's band edges were sought on its k-mesh, at points where the ground state's bands lie at or near their edges, and where its own levels pointed to a narrower gap. So a place that symmetry doesn't fix is usually taken from those bands, and is only rough.", "The change that spin–orbit coupling makes to the gap is from HSE06 made self-consistent with it.", "Coordinates of k are in the reciprocal axes of the conventional cell."], "structure": {"cell": {"a": 7.015, "b": 13.647, "c": 6.776, "beta": 101.16}, "sites": [["Rb", "4e", 0, 0.2434, 0.25], ["Na", "4e", 0, 0.9232, 0.25], ["Hf", "4e", 0, 0.5536, 0.25], ["S", "4e", 0, 0.7253, 0.25], ["S", "8f", 0.2317, 0.461, 0.5016]], "relaxed_in": "r²SCAN+rVV10", "starting_structure": "a calculated one, made by putting other elements into a structure from the Materials Project or the Crystallography Open Database and relaxing it with the learned potential PET-OMat"}, "values": {"band_gap_eV": 3.11, "gap_type": "indirect", "valence_top_at": "Γ", "conduction_bottom_at": "near k = (0.15, 1, 0.21)", "least_direct_gap_eV": 3.23, "least_direct_gap_at": "Γ", "band_gap_with_spin_orbit_eV": 3.11, "least_direct_gap_with_spin_orbit_eV": 3.23}, "ground_state": {"method": "r²SCAN+rVV10", "program": "dft", "energy_above_hull_meV_per_atom": 36, "band_gap_eV": 2.51, "band_gap_with_spin_orbit_eV": 2.5, "magnetic_order": "none"}, "run_times": {"this_property": ["HSE06 single point with band energies, 2 runs (12 atoms): 9 s (12 k-points, bands at 1 k-point) and 15 s (32 k-points, bands at 3 k-points) on 16 vCPUs (AMD EPYC).", "HSE06+SOC single point with band energies (12 atoms, 12 k-points, bands at 1 k-point): 45 s on 16 vCPUs (AMD EPYC).", "Together these used 18 vCPU-minutes."]}}